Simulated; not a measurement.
{"formula": "NaLi2BeF6", "space_group": "C2/c", "property": "electric field gradients and quadrupole couplings", "method": {"name": "r²SCAN", "program": "dft", "known_error": "In our tests on 74 crystals, none a known magnet or with a U, 83 quadrupole couplings lay typically 10% from the measured ones, but small ones can be far off, and in four salts with nearly degenerate d orbitals Fe's Mössbauer splittings were mostly 1.6 to 3 times too large."}, "notes": ["The gradients are for atoms at rest. Vzz is the tensor's principal value of largest size. A coupling is the size of eQVzz/h, for the isotope's tabulated quadrupole moment Q (Stone, IAEA, INDC(NDS)-0833, 2021). A site's number counts its element's sites in the structure's order.", "The gradients are those of the magnetic state, whose order, uneven filling of the orbitals or slight distortion can give a site a gradient or an asymmetry that the structure's symmetry forbids. Where it makes a site's atoms differ, the largest is given. An NQR line leaves out the hyperfine field of that order, which would split it.", "The remaining notes are on the crystal's structure and ground state.", "Where the moments lie on non-metals, the gap in r²SCAN can be far narrower than a hybrid functional's.", "r²SCAN can choose the wrong magnetic order, or give one to a crystal that really has none."], "caution": "The crystal's structure or ground state is in some doubt; see the notes after the results.", "values": {"sites": {"Na": {"Vzz_1e21_V_per_m2": 1.15, "asymmetry": 0.44, "Vzz_axis": "at 75° to its shortest bond (to F)", "isotope": "23Na", "quadrupole_coupling_size_MHz": 2.9, "highest_NQR_line_MHz": 1.5}, "Li": {"Vzz_1e21_V_per_m2": -0.105, "asymmetry": 0.69, "isotope": "7Li", "quadrupole_coupling_size_MHz": 0.102, "highest_NQR_line_MHz": 0.055}, "Be": {"Vzz_1e21_V_per_m2": -0.12, "asymmetry": 0.41, "isotope": "9Be", "quadrupole_coupling_size_MHz": 0.153, "highest_NQR_line_MHz": 0.079}, "F1": {"Vzz_1e21_V_per_m2": 5.78, "asymmetry": 0.46}, "F2": {"Vzz_1e21_V_per_m2": 24.7, "asymmetry": 0.1}, "F3": {"Vzz_1e21_V_per_m2": 4.89, "asymmetry": 0.1}}}, "structure": {"cell": {"a": 9.144, "b": 10.626, "c": 5.657, "beta": 117.67}, "sites": [["Na", "4e", 0, 0.1098, 0.25], ["Li", "8f", 0.1446, 0.4026, 0.1192], ["Be", "4e", 0, 0.8347, 0.25], ["F", "8f", 0.0829, 0.242, 1.0092], ["F", "8f", 0.1061, 0.4478, 0.4097], ["F", "8f", 0.1265, 0.077, 0.7168]], "relaxed_in": "r²SCAN", "starting_structure": "a calculated one from the Alexandria database"}, "ground_state": {"method": "r²SCAN", "program": "dft", "energy_above_hull_meV_per_atom": 53, "magnetic_order": "ferromagnetic", "kind_of_order_is_decided_in_this_method": false}, "notes_on_the_results": {"notes": ["The remaining notes are on the crystal's structure and ground state.", "The magnetic order is undecided, since the lowest states are too close to rank with confidence."]}, "run_times": {"this_property": ["r²SCAN single point with electric field gradients (20 atoms, 168 k-points, spin-polarised): 24 s on 16 vCPUs (Intel Xeon)."]}}